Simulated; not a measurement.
{"formula": "Pb2Pd(SeO3)2Cl2", "space_group": "P2_1/c", "property": "infrared spectrum", "method": {"name": "r²SCAN, from the harmonic vibrations at Γ and the Born charges", "program": "dft", "known_error": "In our tests of r²SCAN on 200 measured infrared and Raman lines of 41 crystals, half of the frequencies were within 1.6% and nine in ten within 7%, soft ones worst, but no intensity was compared with a measurement."}, "notes": ["By symmetry, the optical modes are 18Ag + 18Bg, seen in Raman spectra alone; and 20Au + 19Bu, seen in infrared spectra alone.", "Only a few kinds of bond are examined in naming a mode's motion, so it may also stretch others.", "The lines are at their harmonic, transverse frequencies. Stability away from Γ wasn't calculated. Intensities are areas, averaged over directions and for a mole of the formula as it's written. A relative one has the largest as 100, and is null where symmetry forbids the line. Brackets give the direction of the field that is absorbed. Only the main shares of the kinetic energy are given.", "The values leave out spin–orbit coupling.", "The remaining notes are on the crystal's structure and ground state.", "In our tests on compounds of Rh, Ir, Pd, Pt or Au with oxygen or a halogen, the gap in r²SCAN was typically 30 to 50% narrower than HSE06's, which may itself be too wide."], "caution": "Some of these results are doubtful; see the notes after them.", "values": {"infrared_active_lines": 39, "strongest_line_cm-1": 711, "its_intensity_km_per_mol": 1318, "total_intensity_km_per_mol": 6650, "highest_polar_longitudinal_frequency_cm-1": 802, "lines": [{"frequency_cm-1": 36, "symmetry": "Au (∥ b)", "relative_intensity": 0, "raman_active": false, "kinetic_energy": "Pb 57%, Se 17%"}, {"frequency_cm-1": 43, "symmetry": "Bu (⊥ b)", "relative_intensity": 2, "raman_active": false, "kinetic_energy": "Pb 75%"}, {"frequency_cm-1": 46, "symmetry": "Bg", "relative_intensity": null, "raman_active": true, "kinetic_energy": "Pb 91%"}, {"frequency_cm-1": 48, "symmetry": "Ag", "relative_intensity": null, "raman_active": true, "kinetic_energy": "Pb 93%"}, {"frequency_cm-1": 57, "symmetry": "Au (∥ b)", "relative_intensity": 0, "raman_active": false, "kinetic_energy": "Pd 42%, O 30%, Pb 17%"}, {"frequency_cm-1": 58, "symmetry": "Bg", "relative_intensity": null, "raman_active": true, "kinetic_energy": "Pb 91%"}, {"frequency_cm-1": 58, "symmetry": "Ag", "relative_intensity": null, "raman_active": true, "kinetic_energy": "Pb 85%"}, {"frequency_cm-1": 62, "symmetry": "Bu (⊥ b)", "relative_intensity": 2, "raman_active": false, "kinetic_energy": "Pd 50%, O 25%"}, {"frequency_cm-1": 64, "symmetry": "Au (∥ b)", "relative_intensity": 0, "raman_active": false, "kinetic_energy": "Pb 75%"}, {"frequency_cm-1": 70, "symmetry": "Bg", "relative_intensity": null, "raman_active": true, "kinetic_energy": "Pb 51%, Se 29%, O 18%"}, {"frequency_cm-1": 70, "symmetry": "Ag", "relative_intensity": null, "raman_active": true, "kinetic_energy": "Pb 85%"}, {"frequency_cm-1": 74, "symmetry": "Bu (⊥ b)", "relative_intensity": 12, "raman_active": false, "kinetic_energy": "Pb 49%, Pd 26%"}, {"frequency_cm-1": 76, "symmetry": "Ag", "relative_intensity": null, "raman_active": true, "kinetic_energy": "Cl 38%, O 28%, Se 24%"}, {"frequency_cm-1": 82, "symmetry": "Au (∥ b)", "relative_intensity": 2, "raman_active": false, "kinetic_energy": "Pd 39%, Cl 30%, Pb 19%"}, {"frequency_cm-1": 90, "symmetry": "Ag", "relative_intensity": null, "raman_active": true, "kinetic_energy": "Cl 42%, O 33%, Se 21%"}, {"frequency_cm-1": 90, "symmetry": "Au (∥ b)", "relative_intensity": 11, "raman_active": false, "kinetic_energy": "Pb 45%, Se 17%, O 16%"}, {"frequency_cm-1": 92, "symmetry": "Bu (⊥ b)", "relative_intensity": 9, "raman_active": false, "kinetic_energy": "Pb 33%, Cl 30%, Pd 23%"}, {"frequency_cm-1": 93, "symmetry": "Bg", "relative_intensity": null, "raman_active": true, "kinetic_energy": "Cl 71%, O 18%"}, {"frequency_cm-1": 97, "symmetry": "Au (∥ b)", "relative_intensity": 1, "raman_active": false, "kinetic_energy": "O 40%, Pb 21%, Se 19%"}, {"frequency_cm-1": 107, "symmetry": "Bu (⊥ b)", "relative_intensity": 0, "raman_active": false, "kinetic_energy": "O 52%, Se 31%, Pb 15%"}, {"frequency_cm-1": 109, "symmetry": "Bg", "relative_intensity": null, "raman_active": true, "kinetic_energy": "O 45%, Se 33%", "motion": "shifts SeO₃ groups"}, {"frequency_cm-1": 112, "symmetry": "Ag", "relative_intensity": null, "raman_active": true, "kinetic_energy": "O 53%, Cl 34%"}, {"frequency_cm-1": 113, "symmetry": "Bu (⊥ b)", "relative_intensity": 11, "raman_active": false, "kinetic_energy": "Se 40%, O 28%", "motion": "shifts SeO₃ groups"}, {"frequency_cm-1": 119, "symmetry": "Au (∥ b)", "relative_intensity": 0, "raman_active": false, "kinetic_energy": "Se 47%, O 23%, Cl 22%", "motion": "shifts SeO₃ groups"}, {"frequency_cm-1": 119, "symmetry": "Ag", "relative_intensity": null, "raman_active": true, "kinetic_energy": "O 44%, Cl 41%"}, {"frequency_cm-1": 123, "symmetry": "Bg", "relative_intensity": null, "raman_active": true, "kinetic_energy": "Cl 86%"}, {"frequency_cm-1": 128, "symmetry": "Ag", "relative_intensity": null, "raman_active": true, "kinetic_energy": "Se 47%, O 24%, Cl 17%"}, {"frequency_cm-1": 129, "symmetry": "Bu (⊥ b)", "relative_intensity": 0, "raman_active": false, "kinetic_energy": "Cl 56%, O 29%"}, {"frequency_cm-1": 134, "symmetry": "Bg", "relative_intensity": null, "raman_active": true, "kinetic_energy": "Se 50%, O 41%", "motion": "shifts SeO₃ groups"}, {"frequency_cm-1": 138, "symmetry": "Au (∥ b)", "relative_intensity": 5, "raman_active": false, "kinetic_energy": "Cl 53%, O 26%, Se 15%"}, {"frequency_cm-1": 141, "symmetry": "Bg", "relative_intensity": null, "raman_active": true, "kinetic_energy": "O 49%, Se 31%, Pb 19%", "motion": "turns SeO₃ groups"}, {"frequency_cm-1": 153, "symmetry": "Au (∥ b)", "relative_intensity": 0, "raman_active": false, "kinetic_energy": "Cl 35%, Pd 30%, O 20%"}, {"frequency_cm-1": 158, "symmetry": "Bu (⊥ b)", "relative_intensity": 5, "raman_active": false, "kinetic_energy": "Pd 36%, O 31%, Cl 23%"}, {"frequency_cm-1": 159, "symmetry": "Ag", "relative_intensity": null, "raman_active": true, "kinetic_energy": "Se 48%, O 38%"}, {"frequency_cm-1": 161, "symmetry": "Bu (⊥ b)", "relative_intensity": 2, "raman_active": false, "kinetic_energy": "Cl 54%, O 28%"}, {"frequency_cm-1": 164, "symmetry": "Au (∥ b)", "relative_intensity": 0, "raman_active": false, "kinetic_energy": "Cl 37%, O 26%, Pd 18%"}, {"frequency_cm-1": 167, "symmetry": "Bg", "relative_intensity": null, "raman_active": true, "kinetic_energy": "O 42%, Se 32%"}, {"frequency_cm-1": 181, "symmetry": "Ag", "relative_intensity": null, "raman_active": true, "kinetic_energy": "O 66%, Se 25%", "motion": "turns SeO₃ groups"}, {"frequency_cm-1": 182, "symmetry": "Au (∥ b)", "relative_intensity": 0, "raman_active": false, "kinetic_energy": "O 71%", "motion": "turns SeO₃ groups"}, {"frequency_cm-1": 182, "symmetry": "Bu (⊥ b)", "relative_intensity": 5, "raman_active": false, "kinetic_energy": "O 48%, Cl 24%, Se 16%", "motion": "turns SeO₃ groups"}, {"frequency_cm-1": 191, "symmetry": "Bg", "relative_intensity": null, "raman_active": true, "kinetic_energy": "O 62%, Se 26%", "motion": "turns SeO₃ groups"}, {"frequency_cm-1": 213, "symmetry": "Bu (⊥ b)", "relative_intensity": 2, "raman_active": false, "kinetic_energy": "O 40%, Pd 31%, Se 18%"}, {"frequency_cm-1": 215, "symmetry": "Au (∥ b)", "relative_intensity": 0, "raman_active": false, "kinetic_energy": "O 36%, Pd 33%, Se 18%"}, {"frequency_cm-1": 287, "symmetry": "Bg", "relative_intensity": null, "raman_active": true, "kinetic_energy": "Cl 88%"}, {"frequency_cm-1": 288, "symmetry": "Ag", "relative_intensity": null, "raman_active": true, "kinetic_energy": "Cl 51%, O 45%"}, {"frequency_cm-1": 297, "symmetry": "Bg", "relative_intensity": null, "raman_active": true, "kinetic_energy": "O 77%"}, {"frequency_cm-1": 299, "symmetry": "Ag", "relative_intensity": null, "raman_active": true, "kinetic_energy": "Cl 48%, O 44%"}, {"frequency_cm-1": 305, "symmetry": "Bu (⊥ b)", "relative_intensity": 3, "raman_active": false, "kinetic_energy": "O 66%, Pd 17%, Se 16%"}, {"frequency_cm-1": 306, "symmetry": "Au (∥ b)", "relative_intensity": 3, "raman_active": false, "kinetic_energy": "O 63%, Pd 20%"}, {"frequency_cm-1": 321, "symmetry": "Au (∥ b)", "relative_intensity": 13, "raman_active": false, "kinetic_energy": "O 53%, Cl 26%, Pd 18%"}, {"frequency_cm-1": 323, "symmetry": "Bu (⊥ b)", "relative_intensity": 11, "raman_active": false, "kinetic_energy": "Cl 46%, Pd 38%, O 16%"}, {"frequency_cm-1": 344, "symmetry": "Bg", "relative_intensity": null, "raman_active": true, "kinetic_energy": "O 94%", "motion": "bends SeO₃ groups"}, {"frequency_cm-1": 344, "symmetry": "Ag", "relative_intensity": null, "raman_active": true, "kinetic_energy": "O 94%", "motion": "bends SeO₃ groups"}, {"frequency_cm-1": 350, "symmetry": "Au (∥ b)", "relative_intensity": 3, "raman_active": false, "kinetic_energy": "O 43%, Cl 28%, Pd 24%"}, {"frequency_cm-1": 355, "symmetry": "Bu (⊥ b)", "relative_intensity": 27, "raman_active": false, "kinetic_energy": "O 76%"}, {"frequency_cm-1": 393, "symmetry": "Ag", "relative_intensity": null, "raman_active": true, "kinetic_energy": "O 81%, Se 19%", "motion": "bends SeO₃ groups"}, {"frequency_cm-1": 394, "symmetry": "Bg", "relative_intensity": null, "raman_active": true, "kinetic_energy": "O 83%, Se 17%", "motion": "bends SeO₃ groups"}, {"frequency_cm-1": 400, "symmetry": "Bu (⊥ b)", "relative_intensity": 16, "raman_active": false, "kinetic_energy": "O 79%, Se 20%", "motion": "bends SeO₃ groups"}, {"frequency_cm-1": 402, "symmetry": "Au (∥ b)", "relative_intensity": 24, "raman_active": false, "kinetic_energy": "O 82%, Se 17%", "motion": "bends SeO₃ groups"}, {"frequency_cm-1": 512, "symmetry": "Ag", "relative_intensity": null, "raman_active": true, "kinetic_energy": "O 84%, Se 16%", "motion": "bends SeO₃ groups"}, {"frequency_cm-1": 534, "symmetry": "Bg", "relative_intensity": null, "raman_active": true, "kinetic_energy": "O 88%", "motion": "bends SeO₃ groups"}, {"frequency_cm-1": 557, "symmetry": "Bu (⊥ b)", "relative_intensity": 38, "raman_active": false, "kinetic_energy": "O 81%", "motion": "bends SeO₃ groups"}, {"frequency_cm-1": 559, "symmetry": "Au (∥ b)", "relative_intensity": 0, "raman_active": false, "kinetic_energy": "O 81%", "motion": "bends SeO₃ groups"}, {"frequency_cm-1": 662, "symmetry": "Bu (⊥ b)", "relative_intensity": 92, "raman_active": false, "kinetic_energy": "O 85%", "motion": "stretches Se–O antisymmetrically"}, {"frequency_cm-1": 665, "symmetry": "Au (∥ b)", "relative_intensity": 14, "raman_active": false, "kinetic_energy": "O 87%", "motion": "stretches Se–O antisymmetrically"}, {"frequency_cm-1": 688, "symmetry": "Bg", "relative_intensity": null, "raman_active": true, "kinetic_energy": "O 82%, Se 18%", "motion": "stretches Se–O antisymmetrically"}, {"frequency_cm-1": 690, "symmetry": "Bu (⊥ b)", "relative_intensity": 70, "raman_active": false, "kinetic_energy": "O 83%, Se 17%", "motion": "stretches Se–O antisymmetrically"}, {"frequency_cm-1": 694, "symmetry": "Ag", "relative_intensity": null, "raman_active": true, "kinetic_energy": "O 82%, Se 17%", "motion": "stretches Se–O antisymmetrically"}, {"frequency_cm-1": 711, "symmetry": "Au (∥ b)", "relative_intensity": 100, "raman_active": false, "kinetic_energy": "O 80%, Se 19%", "motion": "stretches Se–O antisymmetrically"}, {"frequency_cm-1": 727, "symmetry": "Ag", "relative_intensity": null, "raman_active": true, "kinetic_energy": "O 86%", "motion": "stretches Se–O antisymmetrically"}, {"frequency_cm-1": 748, "symmetry": "Bg", "relative_intensity": null, "raman_active": true, "kinetic_energy": "O 85%", "motion": "stretches Se–O antisymmetrically"}, {"frequency_cm-1": 793, "symmetry": "Bu (⊥ b)", "relative_intensity": 14, "raman_active": false, "kinetic_energy": "O 90%", "motion": "stretches Se–O symmetrically"}, {"frequency_cm-1": 793, "symmetry": "Ag", "relative_intensity": null, "raman_active": true, "kinetic_energy": "O 91%", "motion": "stretches Se–O symmetrically"}, {"frequency_cm-1": 795, "symmetry": "Bg", "relative_intensity": null, "raman_active": true, "kinetic_energy": "O 91%", "motion": "stretches Se–O symmetrically"}, {"frequency_cm-1": 796, "symmetry": "Au (∥ b)", "relative_intensity": 4, "raman_active": false, "kinetic_energy": "O 90%", "motion": "stretches Se–O symmetrically"}]}, "structure": {"cell": {"a": 8.354, "b": 5.285, "c": 13.144, "beta": 124.04}, "sites": [["Pb", "4e", 0.3365, 0.0591, 0.8063], ["Pd", "2a", 0, 0, 0], ["Se", "4e", 0.2894, 0.0371, 0.5258], ["Cl", "4e", 0.0593, 0.5844, 0.6903], ["O", "4e", 0.1723, 0.2003, 0.5807], ["O", "4e", 0.4309, 0.2348, 0.0242], ["O", "4e", 0.4391, 0.6152, 0.1621]], "relaxed_in": "r²SCAN", "starting_structure": "a calculated one from the Materials Project"}, "ground_state": {"method": "r²SCAN", "program": "dft", "energy_above_hull_meV_per_atom": 0, "magnetic_order": "none"}, "notes_on_the_results": {"notes": ["The second strongest line, at 662 cm⁻¹, is 92% as strong as the strongest, so a small error could make them change places.", "The Born charges, as means over directions and each element's atoms, are 3.48 for Pb, 1.27 for Pd, 2.83 for Se, −1.20 for Cl and −1.92 for O. A line's dipole needn't follow from the mean Born charges, since their principal values run from −0.05 to 2.53 for Pd, from 1.48 to 3.70 for Se, from −1.51 to −0.91 for Cl and from −3.50 to −0.60 for O."]}, "run_times": {"this_property": ["r²SCAN DFPT Γ-point phonons, permittivity and Born charges with their ground state (26 atoms, 36 k-points, further k-points of its own for the field's response): 2.9 min on 16 vCPUs (Intel Xeon)."]}}